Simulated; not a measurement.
{"formula": "CeHf7O16", "space_group": "P1", "property": "surface energy and band edges", "of": {"face": "(0 1 1)", "terminations": ["O, with O at 0.18 Å and 2 O at 0.34 Å beneath it as cut", "O, with O at 0.20 Å, O at 0.43 Å and 3 Hf at 0.95 Å beneath it as cut"]}, "method": {"name": "r²SCAN on a slab", "program": "dft"}, "notes": ["The cut breaks 13.0 Hf–O (2.07 to 2.26 Å) and 2.2 Ce–O (2.22 Å) bonds per nm², for the two new faces together.", "The slab's two sides differ, so its energy and stress are their means, and any pair of numbers is in the order of the terminations.", "The slab is bare and stoichiometric. A learned potential (PET-OMat) chose its cut.", "The values leave out spin–orbit coupling.", "The remaining notes are on the crystal's structure and ground state.", "The gap in r²SCAN is typically 20 to 30% too narrow, by our tests.", "With spin–orbit coupling a gap in r²SCAN is usually too narrow, so it needn't be nearer the real one than the gap without."], "caution": "Some of these results are doubtful; see the notes after them.", "values": {"mean_surface_energy_J_per_m2": null, "ionisation_energy_eV": null, "electron_affinity_eV": null}, "structure": {"cell": {"a": 7.175, "b": 7.263, "c": 7.323, "alpha": 60.39, "beta": 60.82, "gamma": 89.68}, "sites": [["Ce", "1a", 0.0023, 0.0022, -0.0019], ["Hf", "1a", 0.0262, 0.5426, 0.9484], ["Hf", "1a", 0.0468, 0.026, 0.4463], ["Hf", "1a", 0.4942, 0.0048, 0.5104], ["Hf", "1a", 0.5095, 0.4938, 0.0093], ["Hf", "1a", 0.522, 0.0413, 0.9453], ["Hf", "1a", 0.5367, 0.5188, 0.4494], ["Hf", "1a", 0.9918, 0.5157, 0.5098], ["O", "1a", 0.0025, 0.3403, 0.8346], ["O", "1a", 0.1247, 0.8931, 0.7357], ["O", "1a", 0.1734, 0.8742, 0.2228], ["O", "1a", 0.1776, 0.3576, 0.1166], ["O", "1a", 0.3072, 0.4824, 0.3537], ["O", "1a", 0.3712, 0.6757, 0.6178], ["O", "1a", 0.4018, 0.1703, 0.697], ["O", "1a", 0.4065, 0.116, 0.2439], ["O", "1a", 0.4896, 0.8112, 0.8515], ["O", "1a", 0.6162, 0.3974, 0.7494], ["O", "1a", 0.6561, 0.8439, 0.1289], ["O", "1a", 0.6726, 0.3887, 0.2016], ["O", "1a", 0.8153, 0.0088, 0.3499], ["O", "1a", 0.8731, 0.1701, 0.6353], ["O", "1a", 0.8761, 0.6771, 0.7083], ["O", "1a", 0.8963, 0.6036, 0.2544]], "relaxed_in": "r²SCAN", "starting_structure": "an ordered model of a disordered alloy, made by putting other elements into a structure from the Materials Project or the Crystallography Open Database and relaxing it with the learned potential PET-OMat", "slab": {"atoms": 72, "thickness_A": 17.9, "surface_cell": {"a": 7.17, "b": 7.34, "gamma": 118.8}}}, "ground_state": {"method": "r²SCAN", "program": "dft", "energy_above_hull_meV_per_atom": 44, "magnetic_order": "none"}, "notes_on_the_results": {"notes": ["As cut, the slab seems to have an electric field inside, from a polar cut or from charge that passes between its sides, and it wasn't relaxed. Another termination of this face needn't have one. Such a field tilts a slab's levels, and makes its energy depend on its thickness. So its figures are unreliable, and none is given as a value.", "The remaining notes are on the crystal's structure and ground state.", "The ground state's band edges weren't searched for again with spin–orbit coupling, so its gap with that may be too wide."], "on_the_method": {"known_error": "None applies, since it gives no value."}}, "run_times": {"this_property": ["The learned potential PET-OMat, first guess at the structure, which DFT may not use (24 atoms): 14 s on 4 vCPUs (AMD EPYC).", "The learned potential PET-OMat, screening and relaxations of candidate slabs, 4 runs (at most 128 atoms): from 2.9 min (1 face) to 6.3 min (13 faces) on 16 vCPUs (AMD EPYC), summing to 16 min.", "r²SCAN single point, 29 runs: from 44 s (48 atoms, 24 k-points) to 74 min (144 atoms, 6 k-points, cell with vacuum) on 16 vCPUs, summing to 11 h.", "r²SCAN single point, 4 runs (24 atoms): from 42 s (36 k-points) to 70 s (45 k-points) on 4 vCPUs (AMD EPYC), summing to 4.0 min.", "r²SCAN single point, 8 runs (144 atoms, cell with vacuum): from 74 min (6 k-points) to 2.4 h (40 k-points) on 32 vCPUs, summing to 15 h.", "r²SCAN single point, with its SCF unconverged, 2 runs (144 atoms, 6 k-points, cell with vacuum): 46 to 58 min each on 16 vCPUs (AMD EPYC).", "r²SCAN relaxation in a fixed cell, 4 runs (6 k-points, cell with vacuum): from 28 min (96 atoms, 8 steps) to 2.3 h (144 atoms, 9 steps) on 16 vCPUs (AMD EPYC), summing to 4.9 h.", "r²SCAN single point with band energies, 2 runs (144 atoms, bands at 17 k-points, cell with vacuum): 43 min (6 k-points) and 1.7 h (12 k-points) on 16 vCPUs (AMD EPYC).", "r²SCAN single point with band energies, 2 runs (24 atoms, bands at 1 k-point): 43 s (3×3×3 k-mesh) and 64 s (36 k-points) on 4 vCPUs (AMD EPYC).", "HSE06 single point with band energies (24 atoms, 36 k-points, bands at 1 k-point): 4.9 min on 16 vCPUs (Intel Xeon).", "HSE06 single point (96 atoms, 2 k-points, cell with vacuum): 80 min on 16 vCPUs (AMD EPYC).", "HSE06 single point (96 atoms, 6 k-points, cell with vacuum): 3.6 h on 32 vCPUs (AMD EPYC).", "Together these used 944 vCPU-hours.", "These runs were for 9 cuts of its faces together."]}}